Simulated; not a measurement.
{"formula": "La3Pt3Ge", "space_group": "C2/m", "property": "Bader charges", "method": {"name": "r²SCAN, with Bader's analysis of the density", "program": "our DFT code", "known_error": "In our tests on over 100 crystals, our DFT code's and VASP's mean charges of an element differed by 0.01 e in the median, and by about 0.3 e at most, in perchlorates, where our DFT code's match a calculation with all the electrons."}, "notes": ["Sites are numbered by element in the order of the structure's list, and are given only where an element's atoms differ by 0.05 e or more.", "A Bader charge is not an oxidation state: in a salt it's usually smaller, and in an alloy it also counts how the atoms share the space.", "Our own script averages the atoms' charges, and gives any maximum of the density on a bond between two like atoms of a non-metal or metalloid to those atoms.", "Electrons between the atoms, as in an electride, count as an atom's unless the density has a maximum there.", "The values leave out spin–orbit coupling."], "structure": {"cell": {"a": 11.149, "b": 4.256, "c": 15.138, "beta": 110.68}, "sites": [["La", "4i", 0.0294, 0, 0.3868], ["La", "4i", 0.1019, 0, 0.9231], ["La", "4i", 0.2443, 0, 0.2295], ["Pt", "4i", 0.3612, 0, 0.4519], ["Pt", "4i", 0.3727, 0, 0.9229], ["Pt", "4i", 0.4734, 0, 0.7667], ["Ge", "4i", 0.26, 0, 0.6017]], "relaxed_in": "r²SCAN", "starting_structure": "a calculated one from the Alexandria database"}, "values": {"mean_charges_e": {"La": 1.51, "Pt": -1.45, "Ge": -0.19}, "charges_of_unlike_sites_e": {"La1": 1.54, "La2": 1.5, "La3": 1.49, "Pt1": -1.27, "Pt2": -1.51, "Pt3": -1.56}, "mean_basin_volumes_Å3": {"La": 22.0, "Pt": 27.8, "Ge": 18.7}}, "ground_state": {"method": "r²SCAN", "program": "our DFT code", "energy_above_hull_meV_per_atom": 86, "magnetic_order": "none"}, "run_times": {"this_property": ["Our DFT code, r²SCAN single point with Bader charges (14 atoms, 288 k-points): 16 s on 16 vCPUs (AMD EPYC)."]}}